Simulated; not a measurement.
{"series": "The electrons' wind on atoms that jump 2.79 Å into a vacancy of Pt", "what_changes": "the jumping element", "about": "These values are gathered from the members' own records, and the series may have further members that aren't given here. A pair of members is compared in the methods that have both. The methods disagree on it if two put it in opposite orders, each by more than any stated margin, and it's otherwise too close to tell if one is within that margin. Signs are counted likewise. A percentage is null where the mean size is within the margin. Agreement between methods doesn't show that they're right.", "quantities": [{"quantity": "the wind's coefficient K, in µΩ·cm, for a current along the jump", "methods_and_checks": ["By our own script, with one relaxation time, on Hamiltonians from plane-wave PAW DFT, for a named jump into a vacancy in the bulk. K is the current's work over the whole jump, divided by the jump's length, the charge e and the current density. It's negative where the atom is pushed along the electrons' flow, towards the anode, and K over the metal's resistivity is the wind's part of this jump's effective charge Z*. The field's direct force isn't in it. An element's measured Z* combines all the jumps that carry it through the crystal, and a solute's also has the flow of vacancies around it. This method missed its lab check. Against 14 firmly measured effective charges times resistivities, nearly all in noble or simple metals, the main method had the wrong sign in 1 (sodium, whose cold cell distorted), and erred by a factor of 1.7 on average, with a wrong sign counted as tenfold. Against 14 less certain ones it had the wrong sign in 4, and the factor was 3.3. In transition metals its sign was wrong in 3 of 4. Most measurements include the direct force, and laboratories differ severalfold. We found none for Ru, Mo, Rh, Ir, W or a compound."], "members": [{"member": "Mg"}, {"member": "Al"}, {"member": "Si"}, {"member": "Ti"}, {"member": "V"}, {"member": "Cr"}, {"member": "Mn"}, {"member": "Fe"}, {"member": "Co"}, {"member": "Ni"}, {"member": "Cu"}, {"member": "Zn"}, {"member": "Ga"}, {"member": "Ge"}, {"member": "Zr"}, {"member": "Nb"}, {"member": "Mo"}, {"member": "Ru"}, {"member": "Rh"}, {"member": "Pd"}, {"member": "Ag"}, {"member": "In"}, {"member": "Sn"}, {"member": "Sb"}, {"member": "Hf"}, {"member": "Ta"}, {"member": "W"}, {"member": "Re"}, {"member": "Ir"}, {"member": "Pt"}]}]}